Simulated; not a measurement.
{"fragment": "cod", "formula": "C8H12", "abbreviations": {"cod": "1,5-cyclooctadiene, C8H12"}, "face": "Rh(211)", "about": "Part of a network of reactions for the thermal atomic layer deposition of Rh on itself. The slab was cut from the crystal at rev-vdW-DF2's lattice (a = 3.811 Å), and is 8.4 Å thick, with its lowest 50% of atoms held. It has (111) terraces three atoms wide, between (100) steps. In rev-vdW-DF2's tests of this slab with Cl, CO and an adatom, a finer k-mesh than the energies' moved an energy of adsorption by up to 0.02 eV (1.3%), a wider cell (where the site was the same) by 0.006 eV (0.4%), and more held layers by 0.03 eV (1.7%), where the percentages are of those energies' mean size. The clean slab has no moment in rev-vdW-DF2, but r²SCAN+rVV10 has a magnetic state that is 2 meV an atom lower, which isn't used.", "method": "Plane-wave PAW DFT. rev-vdW-DF2 made the structures and vibrations, from starts that learned potentials proposed, and r²SCAN+rVV10, optB88-vdW and RPBE are single points on those structures. optB88-vdW is close kin to rev-vdW-DF2, so their agreement shows little, and RPBE has no dispersion, so it binds large fragments too weakly. A star marks what is adsorbed. Each fragment is alone in its cell on a clean face, where a film that grows is crowded and rough. Energies are electronic, with no zero-point energy unless they say so. The slab is Rh72, with its lowest 36 atoms held, in a cell of 1.07 nm² by 25 Å, with a dipole correction. Its k-mesh is 2×2 shifted for structures and 3×3 for energies, which are extrapolated from a Gaussian smearing of 0.2 eV. Each energy had a search for lower electronic states. rev-vdW-DF2's also tested for a magnet, and the other methods have spin only where it found one. Free molecules and solids were relaxed in rev-vdW-DF2 too, in cells and meshes of their own, and each method has one cutoff for them and the slab. Atoms count as bonded within 1.22 times the sum of their covalent radii plus 0.1 Å, and hollows of different stacking aren't told apart. Wavenumbers are with the slab held still, so by the reduced mass the stretch of a bond to one of its atoms is too low, by up to about half where that atom is much the lighter.", "search": "The learned potential PET-MAD relaxed 112 starts, which were made by docking it at random sites. It then tried 96 changes to the lowest. Another learned potential relaxed 144 more starts. DFT relaxed 5 of the proposed structures.", "known_errors": ["Against 9 binding energies of H, O and small molecules on Ru, Rh and Ir, derived from measurements, the mean absolute error was 0.33 eV (29% of the mean size) in rev-vdW-DF2, 0.49 (43%) in r²SCAN+rVV10, 0.33 (29%) in optB88-vdW and 0.29 (25%) in RPBE. In rev-vdW-DF2, all of them were too strong. RPBE's error is mostly that of NH₃ and two alkanes, which it binds too weakly or not at all. In rev-vdW-DF2, 7 differences between them of over 0.2 eV (0.61 on average) were 25% off, and 100% had the right sign. So rev-vdW-DF2 missed our pass mark (0.2 eV and 25%, with differences under 50% off and 85% right in sign). Trends between faces are barely tested. No measured case had a halogen, a precursor or a large ligand, or was on Mo or a compound.", "A random 75 early fragments were searched again, about three times as hard and from another seed. In rev-vdW-DF2 that found a state over 0.1 eV lower (3% of a mean formation energy) in 6 of them, by at most 0.8 eV. The larger ones among them had had about 50 to 65 starts on PET-MAD, where later ones have 112."], "first_starts_that_became_something_else_on_PET-MAD": {"cyclo[CCH2CH2CHCHCH2CH2CH]* + H*": 10, "cyclo[CCH2CH2CHCCH2CH2CH]* + 2 H*": 1}, "adsorption_energy_eV": {"reaction": "cod(g) → cod*", "rev-vdW-DF2": -2.73, "r²SCAN+rVV10": -3.17, "optB88-vdW": -2.69, "RPBE": -0.95, "range": "2.22 eV, 93% of their mean size (0.48 eV without RPBE)", "signs": "agree"}, "formation_energy_eV": {"reaction": "8 CH4(g) → cod* + 10 H2(g)", "rev-vdW-DF2": 5.46, "r²SCAN+rVV10": 6.04, "optB88-vdW": 5.43, "RPBE": 8.34, "range": "2.91 eV, 46% of their mean size (0.61 eV without RPBE)", "signs": "agree"}, "desorption": {"about": "Whole, by detailed balance with an ideal gas, assuming that every collision sticks with no barrier, on 15 sites a nm². It may react sooner. The adsorbate's atoms vibrate harmonically on a rigid slab, with imaginary modes and those under 50 cm⁻¹ raised to that, which understates the entropy of what is loosely bound.", "°C": [200, 300, 400], "rev-vdW-DF2_zero_point_change_on_adsorbing_eV": -0.03, "free_energy_of_adsorption_at_10_Pa_eV": {"rev-vdW-DF2": [-1.36, -1.07, -0.78], "r²SCAN+rVV10": [-1.79, -1.51, -1.22], "optB88-vdW": [-1.32, -1.03, -0.74], "RPBE": [0.42, 0.71, 0.99]}, "log10_rate_constant_per_s": {"rev-vdW-DF2": [-10.5, -5.5, -2.0], "r²SCAN+rVV10": [-15.2, -9.4, -5.3], "optB88-vdW": [-10.1, -5.2, -1.8], "RPBE": [8.3, 10.1, 11.2], "range": [23.5, 19.5, 16.5], "range_without_RPBE": [5.1, 4.2, 3.5]}}, "in_rev-vdW-DF2": {"bonded": "C to 1 Rh (×4)", "bonds_to_the_slab_Å": {"C1–Rh(s)": [2.17], "C3–Rh(s)": [2.18], "C11–Rh(s)": [2.18], "C13–Rh(s)": [2.17]}, "own_bonds_Å": {"C1–C3": 1.42, "C3–C5": 1.52, "C5–C8": 1.53, "C8–C11": 1.51, "C11–C13": 1.42, "C13–C15": 1.52, "C1–C18": 1.51, "C15–C18": 1.53}, "bader_charge_e": -0.06, "bader_charges_e": {"C1": -0.09, "C3": -0.09, "C5": 0.06, "C8": 0.05, "C11": -0.09, "C13": -0.09, "C15": 0.06, "C18": 0.04}, "work_function_eV": {"clean": 5.15, "with_it": 4.2}, "d_band_centre_of_the_bonded_atoms_when_clean_eV": -1.6, "largest_move_of_a_slab_atom_Å": 0.1, "wavenumbers_cm-1": "58 64 76 161 169 203 234 271 308 328 373 389 461 519 619 663 696 725 773 793 806 837 840 928 946 973 986 1011 1038 1121 1155 1176 1200 1215 1244 1249 1300 1306 1333 1345 1354 1361 1379 1387 1415 1441 1452 1459 2790 2833 2883 2886 2888 2908 2918 2932 2956 2964 2968 2978", "poses_and_their_eV_above_it_on_the_structures_mesh": [["C to 1 Rh (×4)", 0.0], ["C to 2 Rh (×2); H to 1 Rh (×2); C to 1 Rh (×2)", 0.13], ["C to 2 Rh (×2); H to 1 Rh (×2); C to 1 Rh (×2)", 0.16], ["C to 1 Rh (×3); C to 2 Rh; H to 1 Rh", 0.21], ["C to 1 Rh (×4); H to 1 Rh", 0.25]], "structure_Å": "C1 0.00 0.00 1.87; H2 1.07 -0.03 1.62; C3 -0.56 -1.25 2.21; H4 0.17 -2.08 2.25; C5 -1.77 -1.52 3.09; H6 -1.66 -0.93 4.02; H7 -1.72 -2.58 3.40; C8 -3.19 -1.32 2.54; H9 -3.36 -2.07 1.73; H10 -3.89 -1.61 3.34; C11 -3.65 0.03 2.04; H12 -4.74 0.05 1.93; C13 -3.05 1.31 2.18; H14 -3.78 2.14 2.17; C15 -1.78 1.66 2.92; H16 -1.81 1.18 3.91; H17 -1.81 2.74 3.11; C18 -0.42 1.39 2.26; H19 0.36 1.75 2.97; H20 -0.31 2.05 1.38; Rh(s) -0.81 -0.90 0.07; Rh(s) -2.98 0.73 0.09"}, "run_times": ["a search for a fragment's poses with the learned potential PET-MAD (92 atoms): 502 s on 16 vCPUs (AMD EPYC).", "relaxations with a learned potential, and not DFT (92 atoms): 26 s on one shared H100.", "rev-vdW-DF2 relaxation of a slab, 6 runs (72 to 92 atoms): 34 to 507 s each on 16 vCPUs (AMD EPYC, Intel Xeon).", "rev-vdW-DF2 single point on a slab, with a search for lower electronic states, 3 runs (72 to 92 atoms): 25 to 398 s each on 16 vCPUs (AMD EPYC).", "r²SCAN+rVV10 single point on a slab, with a search for lower electronic states, 2 runs (72 to 92 atoms): 122 to 292 s each on 16 vCPUs (AMD EPYC, Intel Xeon).", "optB88-vdW single point on a slab, with a search for lower electronic states, 2 runs (72 to 92 atoms): 38 to 102 s each on 16 vCPUs (AMD EPYC, Intel Xeon).", "RPBE single point on a slab, with a search for lower electronic states, 2 runs (72 to 92 atoms): 29 to 62 s each on 16 vCPUs (AMD EPYC, Intel Xeon).", "rev-vdW-DF2 force constants of an adsorbate by finite differences in the DFT code, 4 runs (92 atoms): 580 to 1,530 s each on 16 vCPUs (AMD EPYC, Intel Xeon)."]}